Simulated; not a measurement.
{"material": "amorphous Ga₂Si₂O₇ on monolayer WSe₂", "family": "amorphous insulators on monolayer channels", "design": {"channel": "WSe2", "host": "Ga", "guest": "Si", "share": 0.5, "nitrogen": 0}, "what": "one periodic stack of amorphous Ga₂Si₂O₇ and monolayer WSe₂, with two interfaces", "formula": "Ga26W12H8O95Se24Si26", "method": "A stack is periodic, with one perfect trigonal prismatic sheet of 12 formula units between the two faces of a film of the insulator. The film was melted and quenched alone by the learned potential PET-MAD, with every mass set to 25 u, and four hydrogens on each face, which extra anions balance (two H₂O in an oxide). Restraints kept it within 21 Å, the anions apart, and each hydrogen on an anion near its face. That potential, with D3's dispersion, laid the sheet on the film and set the stack's height. Then r²SCAN+rVV10 relaxed its atoms for up to about eight steps at Γ, and r²SCAN at one other k-point lined up the sheet and the film's middle by the potentials at their atoms. The insulator's edges are medians over 6 cells of the glass alone, which PET-MAD quenched and r²SCAN relaxed. They are from PBE0 with 1/ε∞ of exact exchange, in one snapshot of PET-MAD's zero-point and 300 K vibrations. The sheet is cut from the 2H crystal, as r²SCAN+rVV10 relaxes that. Its edges are the free sheet's in HSE06, each moved as spin–orbit coupling moves r²SCAN's. The code is our DFT code, but for the crystal, the spin–orbit shifts and the glass's ε∞, which are VASP's.", "check_against_measurements": {"summary": "This method failed its check, against 20 barriers for holes by photoemission on MoS₂ and WS₂ of one or more layers. A change of insulator was 1.31 eV off (root mean square), where 0.5 was allowed and predicting no change gives 1.28. The values were 1.0 eV off, and the worst, one each of TiO₂ and ZnO, 2.5 eV. Three changes of channel on silica were 0.95 eV off, against 0.57. Six conduction edges by internal photoemission were from 0.4 eV too low to 1.4 eV too high. These figures are from before hydrogen was tethered to the anions in the melt. The channel's gap, which the barrier for electrons subtracts, is unchecked, as are the density, the permittivity and the bonds.", "properties": {}}, "caveats": ["The barriers rest on the dipoles of the film's faces, which the potential and the assumed amount of hydrogen set, and the standard errors leave that out. The potential feels no long-range field, and nothing keeps a film unpolarised. So a stack's barriers are for the film's middle, between faces whose own can differ by 2 eV. An insulator that is grown on a sheet may meet it quite differently, and its screening of the sheet's gap isn't included.", "A stack has a gap if r²SCAN gives it over 0.3 eV at its one k-point. The others are averaged in, and the mean is unsound if they are the majority.", "By our own rule, a cell is partly crystallised if its cations' strongest Bragg peak is over half a perfect crystal's. Glassy ones have 0.15 to 0.4 of it, and some lie between.", "The hybrid's gaps of these glasses can miss those of real films by about 2 eV either way. Silica's is 9.9 eV against a measured 8.9 (Afanas'ev and Stesmans, 2000).", "The quick quench leaves defects in some films, such as molecules of water, or silicon with under four anions."], "against_photoemission": "This very pair wasn't compared. In the check's SiO₂ on multilayer WSe₂, the insulator's conduction edge over the channel's valence edge is 0.41 eV below one group's measured value. This design may miss by another amount.", "this_stack": {"electron_barrier_ev": 0.55, "hole_barrier_ev": 4.524, "r2scan_gap_at_one_k_point_ev": 1.819}, "mean_of_all_stacks": {"electron_barrier_ev": 0.275, "hole_barrier_ev": 4.8, "percent_with_a_gap": 100.0}, "partly_crystallised": false, "strongest_bragg_peak_of_the_cations": 0.158, "closest_pair_across_without_hydrogen": {"atoms": "Se–Ga", "angstrom": 2.96}, "hydrogens_on_no_anion": 0, "oxygens_with_two_or_more_hydrogens": 0, "silicons_with_under_four_anions": 0, "quench_ps": 14.1, "structure_from_learned_potential": {"lattice_angstrom": [[11.424, 0.0, 0.0], [-5.712, 9.894, 0.0], [0.0, 0.0, 27.9]], "sites_fractional": [["W", 0.1598, 0.6623, 0.0463], ["Se", 0.8244, 0.3273, 0.9872], ["Se", 0.8278, 0.3275, 0.1062], ["W", 0.3254, 0.9936, 0.0479], ["Se", 0.9922, 0.6612, 0.9872], ["Se", 0.9935, 0.6611, 0.1066], ["W", 0.1605, 0.161, 0.0464], ["Se", 0.8264, 0.8271, 0.9874], ["Se", 0.8273, 0.8291, 0.1071], ["W", 0.3274, 0.4946, 0.0461], ["Se", 0.9933, 0.1602, 0.9866], ["Se", 0.9939, 0.1623, 0.1049], ["W", 0.4929, 0.8277, 0.0474], ["Se", 0.1607, 0.4952, 0.9863], ["Se", 0.1595, 0.4948, 0.1042], ["W", 0.4927, 0.3277, 0.0477], ["Se", 0.1604, 0.9937, 0.9874], ["Se", 0.1587, 0.9951, 0.1069], ["W", 0.6602, 0.6622, 0.0477], ["Se", 0.3279, 0.3274, 0.987], ["Se", 0.3253, 0.3281, 0.1065], ["W", 0.8265, 0.9937, 0.0469], ["Se", 0.4945, 0.6622, 0.9874], ["Se", 0.492, 0.6605, 0.1068], ["W", 0.6595, 0.1601, 0.0474], ["Se", 0.3275, 0.8291, 0.9873], ["Se", 0.3249, 0.8264, 0.1072], ["W", 0.8267, 0.4948, 0.0472], ["Se", 0.4919, 0.1599, 0.9888], ["Se", 0.4933, 0.1608, 0.1073], ["W", 0.9931, 0.8279, 0.0472], ["Se", 0.6593, 0.4954, 0.9885], ["Se", 0.6603, 0.4948, 0.1071], ["W", 0.9929, 0.3277, 0.0456], ["Se", 0.6594, 0.9935, 0.9878], ["Se", 0.6607, 0.9942, 0.107], ["O", 0.7231, 0.662, 0.5294], ["Si", 0.3137, 0.2743, 0.5548], ["Si", 0.7675, 0.0562, 0.5349], ["Si", 0.3474, 0.3705, 0.366], ["O", 0.2786, 0.4091, 0.323], ["O", 0.1664, 0.4278, 0.4618], ["O", 0.4836, 0.3302, 0.5529], ["O", 0.5141, 0.7146, 0.5528], ["Ga", 0.5761, 0.5688, 0.6808], ["O", 0.0095, 0.2538, 0.7361], ["O", 0.4882, 0.5388, 0.496], ["O", 0.6676, 0.7501, 0.7833], ["Si", 0.5777, 0.1967, 0.8674], ["O", 0.8135, 0.9364, 0.2853], ["O", 0.0455, 0.2309, 0.8267], ["Si", 0.3718, 0.7092, 0.5614], ["Si", 0.6312, 0.1436, 0.4555], ["Ga", 0.3394, 0.4207, 0.4623], ["Si", 0.3198, 0.0635, 0.8259], ["O", 0.7566, 0.9264, 0.5064], ["O", 0.8835, 0.6735, 0.6676], ["Si", 0.7588, 0.8914, 0.3384], ["O", 0.9964, 0.2911, 0.3736], ["O", 0.5535, 0.2166, 0.4804], ["O", 0.3631, 0.4064, 0.7674], ["O", 0.073, 0.3522, 0.2019], ["Ga", 0.5044, 0.7002, 0.3887], ["O", 0.4206, 0.069, 0.8693], ["O", 0.2586, 0.8702, 0.4445], ["O", 0.5052, 0.122, 0.57], ["O", 0.2019, 0.6157, 0.2117], ["O", 0.7054, 0.7784, 0.6867], ["O", 0.4015, 0.4013, 0.6781], ["Si", 0.6915, 0.6217, 0.7885], ["O", 0.392, 0.0492, 0.7758], ["O", 0.8033, 0.2736, 0.3065], ["Ga", 0.6595, 0.9882, 0.8588], ["O", 0.9202, 0.3905, 0.609], ["O", 0.1723, 0.4833, 0.7882], ["Ga", 0.2623, 0.7923, 0.2222], ["Si", 0.0164, 0.8775, 0.3676], ["O", 0.733, 0.1416, 0.4964], ["O", 0.4897, 0.2816, 0.7331], ["O", 0.9905, 0.0048, 0.7755], ["Si", 0.5097, 0.992, 0.5895], ["Ga", 0.9344, 0.5525, 0.6415], ["O", 0.988, 0.9984, 0.8714], ["Ga", 0.4138, 0.3916, 0.8326], ["O", 0.4363, 0.9032, 0.2291], ["Ga", 0.3089, 0.5308, 0.7472], ["O", 0.2651, 0.2698, 0.5018], ["Ga", 0.0471, 0.1307, 0.708], ["O", 0.5121, 0.8272, 0.8632], ["Ga", 0.1919, 0.8258, 0.6926], ["Si", 0.5323, 0.1874, 0.7624], ["O", 0.0849, 0.2466, 0.6463], ["O", 0.2233, 0.9512, 0.6506], ["O", 0.0158, 0.824, 0.3126], ["O", 0.2268, 0.1464, 0.5874], ["O", 0.8708, 0.8781, 0.3739], ["O", 0.5243, 0.9872, 0.4441], ["Si", 0.8839, 0.4353, 0.5569], ["O", 0.608, 0.2533, 0.8123], ["O", 0.8096, 0.1726, 0.6727], ["O", 0.0296, 0.9765, 0.2384], ["O", 0.7555, 0.0135, 0.3709], ["Ga", 0.0995, 0.3269, 0.3187], ["O", 0.7993, 0.0143, 0.8254], ["O", 0.8767, 0.0727, 0.2055], ["Ga", 0.1138, 0.9967, 0.6204], ["O", 0.6249, 0.9284, 0.7352], ["O", 0.1193, 0.8105, 0.23], ["Si", 0.1124, 0.9169, 0.2672], ["O", 0.9006, 0.3442, 0.7884], ["O", 0.3308, 0.6463, 0.6158], ["O", 0.0906, 0.6162, 0.4526], ["O", 0.2239, 0.5002, 0.6858], ["O", 0.2396, 0.2919, 0.4103], ["O", 0.3548, 0.4621, 0.8769], ["Si", 0.623, 0.7901, 0.7331], ["O", 0.0336, 0.7871, 0.4986], ["O", 0.0646, 0.4572, 0.289], ["O", 0.2212, 0.1717, 0.718], ["Ga", 0.3114, 0.0894, 0.3469], ["O", 0.9488, 0.8576, 0.591], ["O", 0.2605, 0.0283, 0.2844], ["O", 0.3901, 0.8587, 0.5636], ["Si", 0.3625, 0.3023, 0.7259], ["O", 0.1421, 0.0251, 0.3747], ["O", 0.8767, 0.5332, 0.3173], ["O", 0.6143, 0.7592, 0.3368], ["Ga", 0.5441, 0.5419, 0.5616], ["Ga", 0.9273, 0.2284, 0.6206], ["O", 0.169, 0.9359, 0.83], ["O", 0.3101, 0.76, 0.7048], ["Si", 0.5669, 0.2535, 0.5365], ["O", 0.6024, 0.3273, 0.8986], ["O", 0.6444, 0.1771, 0.7301], ["O", 0.9827, 0.4339, 0.517], ["O", 0.9834, 0.9827, 0.6685], ["Ga", 0.632, 0.0411, 0.6883], ["O", 0.6014, 0.5128, 0.8279], ["O", 0.0129, 0.7671, 0.4049], ["Si", 0.1249, 0.5287, 0.4886], ["O", 0.3278, 0.2084, 0.8272], ["Ga", 0.8068, 0.1985, 0.3641], ["O", 0.9153, 0.5859, 0.5746], ["O", 0.3866, 0.7618, 0.3963], ["O", 0.8593, 0.6865, 0.793], ["Ga", 0.2551, 0.3891, 0.6412], ["Si", 0.9573, 0.0659, 0.8252], ["O", 0.2486, 0.6182, 0.5254], ["O", 0.918, 0.4518, 0.2294], ["O", 0.676, 0.5546, 0.734], ["O", 0.6296, 0.5856, 0.62], ["O", 0.4785, 0.6498, 0.7202], ["O", 0.6536, 0.0036, 0.5771], ["O", 0.8774, 0.465, 0.7031], ["O", 0.6725, 0.1378, 0.8842], ["O", 0.4379, 0.5131, 0.3983], ["O", 0.7181, 0.2287, 0.4105], ["Ga", 0.9021, 0.7297, 0.5425], ["Si", 0.8964, 0.4244, 0.2885], ["Ga", 0.6265, 0.7347, 0.4986], ["Ga", 0.7987, 0.9574, 0.4354], ["O", 0.4977, 0.9817, 0.6469], ["O", 0.3364, 0.4147, 0.5829], ["Si", 0.3886, 0.9013, 0.4104], ["O", 0.9063, 0.1501, 0.5633], ["O", 0.3946, 0.9962, 0.3668], ["O", 0.7253, 0.3536, 0.5473], ["O", 0.063, 0.7724, 0.7405], ["Si", 0.0991, 0.7639, 0.451], ["O", 0.0293, 0.1783, 0.2838], ["Ga", 0.0697, 0.2572, 0.4279], ["Ga", 0.0293, 0.8662, 0.7872], ["Si", 0.0737, 0.4793, 0.2285], ["O", 0.9508, 0.1026, 0.4533], ["Si", 0.9404, 0.0452, 0.2535], ["Si", 0.0373, 0.3345, 0.7882], ["O", 0.6448, 0.784, 0.4351], ["Ga", 0.88, 0.6169, 0.7308], ["Ga", 0.8492, 0.808, 0.6479], ["O", 0.4075, 0.2757, 0.3516], ["Si", 0.2512, 0.6462, 0.6634], ["O", 0.1174, 0.655, 0.65], ["Ga", 0.8428, 0.2953, 0.726], ["H", 0.9271, 0.63, 0.3111], ["H", 0.9186, 0.1682, 0.199], ["H", 0.4482, 0.9765, 0.2497], ["H", 0.1581, 0.3589, 0.1943], ["H", 0.4109, 0.5592, 0.8768], ["H", 0.0736, 0.0003, 0.8719], ["H", 0.4398, 0.839, 0.8757], ["H", 0.6369, 0.409, 0.8795]]}, "structure_after_r2scan": {"lattice_angstrom": [[11.424, 0.0, 0.0], [-5.712, 9.894, 0.0], [0.0, 0.0, 27.9]], "sites_fractional": [["W", 0.2048, 0.6619, 0.041], ["Se", 0.8714, 0.3294, 0.981], ["Se", 0.8717, 0.3279, 0.101], ["W", 0.371, 0.9946, 0.0422], ["Se", 0.0379, 0.6619, 0.9815], ["Se", 0.039, 0.6622, 0.1014], ["W", 0.2058, 0.1626, 0.0414], ["Se", 0.8724, 0.8278, 0.9811], ["Se", 0.8725, 0.8304, 0.1016], ["W", 0.3725, 0.4949, 0.0407], ["Se", 0.0402, 0.1631, 0.9809], ["Se", 0.0384, 0.162, 0.1005], ["W", 0.5379, 0.8279, 0.0406], ["Se", 0.2053, 0.4954, 0.9808], ["Se", 0.2062, 0.4951, 0.0999], ["W", 0.5383, 0.3291, 0.0423], ["Se", 0.2055, 0.9954, 0.9817], ["Se", 0.2044, 0.9954, 0.1017], ["W", 0.7063, 0.6636, 0.0417], ["Se", 0.3728, 0.328, 0.9815], ["Se", 0.3713, 0.3293, 0.1016], ["W", 0.8732, 0.9952, 0.0406], ["Se", 0.5393, 0.6614, 0.981], ["Se", 0.5381, 0.6624, 0.1009], ["W", 0.7056, 0.1623, 0.0411], ["Se", 0.3705, 0.8293, 0.9815], ["Se", 0.3717, 0.8271, 0.1011], ["W", 0.8724, 0.4954, 0.0416], ["Se", 0.5365, 0.1616, 0.9834], ["Se", 0.5394, 0.1618, 0.1019], ["W", 0.0381, 0.8287, 0.0415], ["Se", 0.7056, 0.4962, 0.9825], ["Se", 0.7063, 0.4967, 0.1017], ["W", 0.038, 0.3285, 0.0407], ["Se", 0.7061, 0.9956, 0.9807], ["Se", 0.7053, 0.9944, 0.1002], ["O", 0.7136, 0.6643, 0.5312], ["Si", 0.3024, 0.2752, 0.5565], ["Si", 0.7605, 0.0581, 0.5359], ["Si", 0.337, 0.3748, 0.3671], ["O", 0.2678, 0.4159, 0.3252], ["O", 0.1561, 0.4309, 0.4624], ["O", 0.4714, 0.3295, 0.5537], ["O", 0.5039, 0.715, 0.554], ["Ga", 0.5651, 0.5658, 0.6823], ["O", 0.0001, 0.2516, 0.7378], ["O", 0.4775, 0.539, 0.4972], ["O", 0.6628, 0.7533, 0.7838], ["Si", 0.5628, 0.1951, 0.8672], ["O", 0.8089, 0.9453, 0.2876], ["O", 0.0369, 0.2294, 0.8284], ["Si", 0.3626, 0.7125, 0.5626], ["Si", 0.622, 0.1451, 0.4572], ["Ga", 0.3276, 0.4214, 0.4637], ["Si", 0.3097, 0.0546, 0.8243], ["O", 0.7482, 0.9278, 0.5074], ["O", 0.869, 0.6685, 0.6687], ["Si", 0.7493, 0.8969, 0.3396], ["O", 0.9861, 0.2914, 0.3726], ["O", 0.5408, 0.2146, 0.4821], ["O", 0.3523, 0.4025, 0.7695], ["O", 0.0505, 0.349, 0.1977], ["Ga", 0.4949, 0.7028, 0.3895], ["O", 0.4101, 0.0621, 0.8677], ["O", 0.2502, 0.8718, 0.4474], ["O", 0.5023, 0.1276, 0.5732], ["O", 0.1812, 0.6114, 0.2081], ["O", 0.6931, 0.775, 0.687], ["O", 0.3909, 0.3984, 0.6801], ["Si", 0.6811, 0.6216, 0.7898], ["O", 0.3832, 0.0425, 0.774], ["O", 0.7909, 0.2735, 0.3071], ["Ga", 0.6636, 0.9973, 0.876], ["O", 0.9065, 0.3882, 0.6099], ["O", 0.1608, 0.4813, 0.7889], ["Ga", 0.2435, 0.7854, 0.2229], ["Si", 0.0047, 0.8822, 0.3712], ["O", 0.7221, 0.1436, 0.499], ["O", 0.4796, 0.2788, 0.7337], ["O", 0.9749, 0.0024, 0.7781], ["Si", 0.5032, 0.9935, 0.5905], ["Ga", 0.9235, 0.5499, 0.6434], ["O", 0.9883, 0.9962, 0.8729], ["Ga", 0.4062, 0.3803, 0.8357], ["O", 0.4161, 0.9046, 0.2217], ["Ga", 0.3002, 0.5275, 0.7496], ["O", 0.252, 0.2714, 0.5037], ["Ga", 0.0346, 0.1236, 0.7132], ["O", 0.5151, 0.8363, 0.8727], ["Ga", 0.1824, 0.8256, 0.6946], ["Si", 0.5223, 0.1834, 0.7622], ["O", 0.0742, 0.2449, 0.6481], ["O", 0.2108, 0.9469, 0.651], ["O", 1.0, 0.8254, 0.317], ["O", 0.2174, 0.148, 0.5898], ["O", 0.8592, 0.8842, 0.3775], ["O", 0.5165, 0.9884, 0.4457], ["Si", 0.8735, 0.4369, 0.5582], ["O", 0.5985, 0.2489, 0.8117], ["O", 0.8015, 0.1708, 0.6736], ["O", 0.0175, 0.9705, 0.2401], ["O", 0.7426, 0.0167, 0.3723], ["Ga", 0.0895, 0.3291, 0.3172], ["O", 0.7916, 0.0142, 0.8362], ["O", 0.8711, 0.0712, 0.2049], ["Ga", 0.1036, 0.9983, 0.6227], ["O", 0.6188, 0.9293, 0.7352], ["O", 0.0999, 0.7962, 0.2375], ["Si", 0.0971, 0.9114, 0.2707], ["O", 0.8894, 0.3402, 0.7898], ["O", 0.3223, 0.6536, 0.6172], ["O", 0.0792, 0.6187, 0.4544], ["O", 0.2189, 0.5011, 0.687], ["O", 0.2297, 0.2947, 0.4117], ["O", 0.3347, 0.4435, 0.8778], ["Si", 0.6138, 0.7895, 0.7341], ["O", 0.0279, 0.7901, 0.5027], ["O", 0.05, 0.4536, 0.286], ["O", 0.2107, 0.1682, 0.7189], ["Ga", 0.2991, 0.0912, 0.3487], ["O", 0.9387, 0.8582, 0.5933], ["O", 0.2457, 0.024, 0.2873], ["O", 0.3853, 0.8641, 0.5622], ["Si", 0.3517, 0.2992, 0.7281], ["O", 0.1311, 0.0299, 0.3777], ["O", 0.8692, 0.5332, 0.3186], ["O", 0.6055, 0.7634, 0.3378], ["Ga", 0.5316, 0.5428, 0.5629], ["Ga", 0.9189, 0.2279, 0.6218], ["O", 0.1595, 0.9277, 0.8289], ["O", 0.2993, 0.7593, 0.707], ["Si", 0.557, 0.255, 0.5379], ["O", 0.5567, 0.32, 0.8937], ["O", 0.6349, 0.1766, 0.729], ["O", 0.9737, 0.4358, 0.5188], ["O", 0.9729, 0.9808, 0.6714], ["Ga", 0.6235, 0.04, 0.6884], ["O", 0.5892, 0.5135, 0.8287], ["O", 0.0023, 0.7738, 0.4092], ["Si", 0.1149, 0.531, 0.49], ["O", 0.3154, 0.1988, 0.8236], ["Ga", 0.7962, 0.2019, 0.3649], ["O", 0.9063, 0.5872, 0.5765], ["O", 0.3773, 0.7648, 0.3978], ["O", 0.8484, 0.6842, 0.7947], ["Ga", 0.2446, 0.3841, 0.6436], ["Si", 0.9479, 0.0646, 0.8296], ["O", 0.2388, 0.6198, 0.5268], ["O", 0.8982, 0.4498, 0.2291], ["O", 0.6664, 0.5538, 0.7354], ["O", 0.6146, 0.5802, 0.6211], ["O", 0.4691, 0.6478, 0.7226], ["O", 0.6484, 0.006, 0.5791], ["O", 0.8678, 0.4629, 0.7049], ["O", 0.6691, 0.1552, 0.887], ["O", 0.4285, 0.5165, 0.3996], ["O", 0.711, 0.232, 0.4129], ["Ga", 0.8921, 0.7307, 0.5449], ["Si", 0.8833, 0.4237, 0.2879], ["Ga", 0.6169, 0.7356, 0.4998], ["Ga", 0.7872, 0.9596, 0.4358], ["O", 0.4867, 0.9769, 0.6476], ["O", 0.3257, 0.4155, 0.5848], ["Si", 0.3793, 0.9039, 0.4126], ["O", 0.9001, 0.152, 0.564], ["O", 0.3838, 0.0007, 0.37], ["O", 0.7155, 0.3594, 0.5471], ["O", 0.0488, 0.773, 0.7405], ["Si", 0.0905, 0.7677, 0.4541], ["O", 0.0299, 0.1826, 0.2817], ["Ga", 0.0591, 0.2605, 0.4276], ["Ga", 0.0143, 0.8619, 0.7893], ["Si", 0.0528, 0.4751, 0.2251], ["O", 0.935, 0.1098, 0.4539], ["Si", 0.9346, 0.0468, 0.2532], ["Si", 0.027, 0.3319, 0.79], ["O", 0.6318, 0.7857, 0.4367], ["Ga", 0.8687, 0.6144, 0.7321], ["Ga", 0.8409, 0.8073, 0.6504], ["O", 0.3947, 0.2781, 0.3522], ["Si", 0.2418, 0.6459, 0.6654], ["O", 0.106, 0.6518, 0.6523], ["Ga", 0.8322, 0.2926, 0.7275], ["H", 0.9164, 0.6296, 0.3119], ["H", 0.9147, 0.1659, 0.1963], ["H", 0.4317, 0.9848, 0.2387], ["H", 0.1332, 0.3659, 0.1825], ["H", 0.4007, 0.5348, 0.8867], ["H", 0.0766, 0.0043, 0.8732], ["H", 0.4394, 0.8387, 0.8872], ["H", 0.6245, 0.409, 0.8826]]}, "definitions": "The barrier for holes is the channel's valence edge less the insulator's, and that for electrons is the insulator's conduction edge less the channel's. By our own rule, the glass's valence edge passes over one filled level for every 20 anions, which in oxides usually puts it 0.2 to 0.7 eV under the highest, and with nitrogen can put it further. Its conduction edge passes over up to as many empty levels that are spread over fewer than ten atoms.", "run_times": ["r²SCAN and HSE06 on the channel in our DFT code, 2 runs (3 to 12 atoms): 24 to 45 s each on 16 vCPUs (AMD EPYC, Intel Xeon).", "melt, quench and vibrations of the glass with PET-MAD, 6 runs (121 atoms): 2,472 to 2,570 s each on 4 vCPUs (AMD EPYC).", "r²SCAN relaxation of the glass in our DFT code, 6 runs (121 atoms): 271 to 536 s each on 16 vCPUs (AMD EPYC, Intel Xeon).", "levels of the glass in our DFT code, once with HSE06 and twice with dielectric-dependent PBE0, 6 runs (121 atoms): 306 to 722 s each on 16 vCPUs (AMD EPYC).", "melt and quench of the film with PET-MAD, 16 runs (155 atoms): 1,133 to 2,859 s each on 4 vCPUs (AMD EPYC, Intel Xeon).", "relaxation of the sheet on the film with PET-MAD and D3, 16 runs (191 atoms): 289 to 915 s each on 4 vCPUs (AMD EPYC, Intel Xeon).", "r²SCAN+rVV10 relaxation of the stack in our DFT code, 16 runs (191 atoms): 80 to 355 s each on 16 vCPUs (AMD EPYC, Intel Xeon)."]}